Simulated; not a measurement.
{"formula": "CaNpBr6", "space_group": "C2/m", "property": "relaxed structure and formation energy", "method": {"name": "r²SCAN+rVV10", "program": "dft", "known_error": "On compounds of Pa to Cm in our tests, with or without rVV10, it missed over 50 measured formation enthalpies by 0.07 to 0.08 eV per atom and 147 volumes by 2.2% on average."}, "notes": ["A learned potential took the relaxation's first steps, and DFT finished it. No distortion of lower symmetry was looked for, except any that an order of spins or orbitals brings, so the crystal may be unstable against one.", "The values with spin–orbit coupling rest on a further run, with no atom moved and the spins started along c. All the others leave it out. With Pa to Cm we haven't tested the coupling's effect on the formation energy against measurement, and it can differ much between functionals and between programs.", "The hull is built from a list of measured and predicted phases of these elements, in the same method. Most of those were relaxed by a learned potential and then loosely by DFT, which in a few left the potential's cell as it was.", "In our tests the cohesive energies of Th to Cm missed by up to 1 eV per atom.", "A label such as Br1 counts that element's sites, in the structure's order.", "The formation energy is relative to fcc Ca, α-Np and solid Br₂.", "Our list of phases has no other structure of this formula, so none was compared.", "A partly filled 5f shell has several states in r²SCAN, and a calculation can end in one that is up to 0.1 eV per atom above the lowest, with another gap and another ranking of the magnetic orders.", "The moments on neptunium are the spins alone, without the orbital moment, which opposes the spin and is usually as large or larger. The real moments on neptunium, and their order, may be quite different, or they may vanish.", "Neptunium has no stable isotope, so this crystal is radioactive.", "Its gap is called direct or indirect in the zone of the magnetic cell, which is twice as large as the crystal's primitive cell and folds its bands. r²SCAN puts the filled 5f levels of neptunium too high and the empty ones too low, so the real gap may be much wider than r²SCAN's, as it was by 1.5 to 2 eV in our tests of three dioxides.", "r²SCAN+rVV10 can choose the wrong magnetic order, or give one to a crystal that really has none."], "values": {"formation_energy_eV_per_atom": -1.86, "energy_above_hull_meV_per_atom": 1, "cohesive_energy_eV_per_atom": 3.86, "band_gap_eV": 1.6, "gap_is_direct": true, "least_direct_gap_eV": 1.6, "density_g_per_cm3": 4.62, "volume_Å3_per_atom": 34.02, "magnetic_order": "antiferromagnetic", "kind_of_order_is_decided_in_this_method": true, "net_moment_μB_per_formula_unit": 0.0, "formation_energy_with_spin_orbit_eV_per_atom": -1.855, "band_gap_with_spin_orbit_eV": 1.52, "dimensions_of_bonding": 2, "is_polar": false, "nearest_neighbours_Å": {"Np–Br": 2.75, "Ca–Br": 2.88}, "neighbours": {"Ca": "6 Br at 2.88 Å [CaBr₆ octahedron, angles 84 to 96°]", "Np": "6 Br (2 at 2.75 and 4 at 2.77 Å) [NpBr₆ octahedron]", "Br1": "1 Np at 2.75 Å and 1 Ca at 2.88 Å", "Br2": "1 Np at 2.77 Å and 1 Ca at 2.88 Å"}, "lowest_mixture_of_other_formulas": [{"formula": "NpBr4", "space_group": "I4_1/a", "share_of_atoms": 0.625, "formation_energy_eV_per_atom": -1.599, "structure_is_by_analogy": true}, {"formula": "CaBr2", "space_group": "R-3m", "share_of_atoms": 0.375, "formation_energy_eV_per_atom": -2.298, "structure_is_from": "Alexandria"}], "energy_above_that_mixture_meV_per_atom": 1}, "structure": {"cell": {"a": 7.005, "b": 11.664, "c": 6.975, "beta": 107.25}, "sites": [["Ca", "2a", 0, 0, 0], ["Np", "2d", 0, 0.5, 0.5], ["Br", "4i", 0.2497, 0, 0.7376], ["Br", "8j", 0.2364, 0.3353, 0.7455]], "relaxed_in": "r²SCAN+rVV10", "before_relaxation": {"source": "a calculated one from the Alexandria database", "space_group": "C2/m", "cell": {"a": 7.099, "b": 13.036, "c": 7.085, "beta": 107.08}, "sites": [["Ca", "2a", 0, 0, 0], ["Np", "2d", 0, 0.5, 0.5], ["Br", "4i", 0.2563, 0, 0.7402], ["Br", "8j", 0.2383, 0.3526, 0.7413]]}}, "notes_on_the_results": {"notes": ["Through its 6 Br, Ca shares edges with 2 Np, and corners with 2 Np. Through its 6 Br, Np shares edges with 2 Ca, and corners with 2 Ca.", "The strongest bonds, judged by their lengths, form layers, and the shortest contact between those is Br–Br at 3.91 Å.", "The CaBr₂ in the mixture lies 7 meV per atom below a measured form, which is in space group Pnnm (COD 4031227)."]}, "run_times": {"relaxation_and_ground_state": ["The learned potential PET-OMat, first guess at the structure, which DFT may not use (8 atoms): 7 s on 4 vCPUs (AMD EPYC).", "r²SCAN+rVV10 single point, 8 runs: from 31 s (8 atoms, 32 k-points, spin-polarised, light settings) to 83 s (8 atoms, 32 k-points, light settings) on 4 vCPUs, summing to 6.5 min.", "r²SCAN+rVV10 single point, 10 runs (spin-polarised, light settings): from 13 s (16 atoms, 21 k-points) to 1.7 min (16 atoms, 64 k-points) on 16 vCPUs, summing to 7.5 min.", "r²SCAN+rVV10 relaxation, 5 runs (spin-polarised): from 51 s (8 atoms, 32 k-points, 7 steps) to 5.0 min (8 atoms, 36 k-points, 12 steps) on 16 vCPUs, summing to 13 min.", "r²SCAN+rVV10 single point with band energies, 4 runs (16 atoms, spin-polarised): from 2.0 min (12 k-points, bands at 11 k-points) to 7.3 min (90 k-points, bands at 15 k-points) on 16 vCPUs, summing to 18 min.", "r²SCAN+rVV10+SOC single point with band energies (16 atoms, 12 k-points, bands at 11 k-points): 3.2 min on 16 vCPUs (Intel Xeon).", "Together these used 12 vCPU-hours."]}}